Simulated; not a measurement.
{"material": "R-3m YOF(0001) on phosphorene", "what": "A dielectric film's permittivity, and the inverse capacitance of its ideal interface, calculated in r²SCAN+rVV10", "check_against_measurements": "The interface capacitance from this method failed its check against measurements, so it is only an ideal, abrupt interface's and shouldn't be taken for a real device's. On six measured capacitors it did worse than guessing, being about 60 m²/F too low for two of amorphous Al₂O₃, for which sapphire stood in, and from 7 too low to 9 too high for the others. The permittivities were far better than guessing, but also missed the bars that were set beforehand: the static one through a few crystals with soft modes, and the electronic one narrowly.", "cell": {"method": "Both lattices are from r²SCAN+rVV10 in VASP, and the channel is strained to fit the film. This is the pair's smallest fit, whose faces needn't be those that would grow. The learned potential PET-MAD, with D3's dispersion, relaxed 32 placings and chose the endings and how the two lie, on a thicker channel that was then cut to one layer. r²SCAN+rVV10 in our DFT code then relaxed the stack to 0.01 eV/Å, within any symmetry that it nearly had, and with the channel's furthest plane of atoms held where that potential left it. The DFT runs have no spin. It wasn't searched for unstable modes, and nothing tests whether the two would react.", "film": {"bulk_lattice_lengths_A": [3.786, 3.786, 18.832], "atoms": 168, "thickness_between_outer_atoms_A": 23.8, "plane_at_the_interface_before_relaxing": "7 F"}, "channel": {"bulk_lattice_lengths_A": [3.287, 10.659, 4.484], "atoms": 24, "thickness_between_outer_atoms_A": 2.2, "plane_at_the_interface_before_relaxing": "12 P", "strain_in_the_plane": "−0.2% and −1.5%"}, "shortest_distance_across": "2.96 Å, from the channel's P to the film's F"}, "warnings": ["The film meets the channel with a bare cut of its crystal, whose atoms lack neighbours. A real, passivated face may lie further off, and each Å of vacuum adds 11.3 m²/F."], "definitions": "The permittivity is along the film's normal. For a film of thickness t, 1/C per area is t/(ε ε₀) plus this one interface's inverse capacitance, and a capacitor's other interface adds its own. t counts from where the film would begin if all its atoms had the density of its middle, and each Å by which that plane is moved into the film adds 11.29/ε m²/F. A negative value only means that the film acts thinner than t. The added oxide thickness is the same quantity in Å of SiO₂. The channel's quantum capacitance is left out, and is a further term in series, which can be far larger. Here t counts from 2.18 Å above the channel's highest atom. Our DFT code's own output counts t from the input's dielectric_boundary, midway between the two sides, so it prints another value.", "with_relaxed_ions": {"method": "r²SCAN+rVV10, on 4×2 k-points with 0.026 eV of Fermi–Dirac smearing. A charged sheet over the film draws in 3×10¹² electrons per cm², and the values come from a straight line through the potential's change in the film. The ions relax in its field, at 0 K, with the film free along its normal and in shear but clamped in its plane. Constant forces cancel those that the first relaxation left.", "program": "Our DFT code (PAW, 500 eV)", "known_error": "The permittivity was a median of 4% from measurements at room temperature, on 39 crystals, but four of the five measured above 30 came out 18 to 110% too high. The inverse capacitance failed its check, and in trials on about 40 stacks a thicker film, a tighter relaxation or an electrode's finer k-mesh moved it by up to 0.8 m²/F, but for one that then fell into another structure.", "warnings": ["Some of these results are doubtful; see the notes after them."], "errors_from_the_lines_bend_and_any_leak_alone": {"permittivity": 0.8, "inverse_capacitance_m2_per_F": 1.0}, "static_permittivity": 11.3, "inverse_interface_capacitance_m2_per_F": 6.0, "added_oxide_thickness_A": 2.1, "notes_on_the_results": {"warnings": ["The gate stack's results may be inaccurate because the permittivity varies by 7.4% near the middle of the film. Use a thicker film of one material."]}}, "with_frozen_ions": {"method": "r²SCAN+rVV10, on 4×2 k-points with 0.026 eV of Fermi–Dirac smearing. A charged sheet over the film draws in 3×10¹² electrons per cm², and the values come from a straight line through the potential's change in the film. The ions are frozen.", "program": "Our DFT code (PAW, 500 eV)", "known_error": "The permittivity was 5% too high on average, against 36 measured crystals. This inverse capacitance wasn't compared with measurements. A k-mesh twice as fine moved it by up to 0.3 m²/F on ten electrodes. VASP repeated it within 0.5 on five of the six stacks that had a value in both codes.", "warnings": ["Some of these results are doubtful; see the notes after them."], "why_null": "The inverse capacitance's own estimated error is 1.7 m²/F.", "errors_from_the_lines_bend_and_any_leak_alone": {"permittivity": 0.1, "inverse_capacitance_m2_per_F": 2.0}, "electronic_permittivity": 3.11, "inverse_interface_capacitance_m2_per_F": null, "added_oxide_thickness_A": null, "notes_on_the_results": {"warnings": ["The gate stack's results may be inaccurate because the permittivity varies by 3.5% near the middle of the film. Use a thicker film of one material."]}}, "bulk_crystal": {"method": "The dielectric response of the film's bulk crystal in r²SCAN+rVV10, along the film's normal, at 0 K and in a fixed cell", "program": "our DFT code", "known_error": "Against measurements, the electronic value was 5% too high on average (41 crystals). The static one was a median of 5% off (43), but up to 60% too high where a mode is soft, and over three times too high in rutile.", "pressure_at_this_lattice_GPa": 0.0, "static_permittivity": 11.3, "electronic_permittivity": 3.11}, "structure": {"about": "As relaxed above. The first 168 atoms are the film's.", "cell_in_the_plane_A": [[0.0, 6.558], [-13.251, -3.279]], "symbols": "F Y O O Y F F Y O O Y F F Y O O Y F F Y O O Y F F Y O O Y F F Y O O Y F F Y O O Y F F Y O O Y F F Y O O Y F F Y O O Y F F Y O O Y F F Y O O Y F F Y O O Y F F Y O O Y F F Y O O Y F F Y O O Y F F Y O O Y F F Y O O Y F F Y O O Y F F Y O O Y F F Y O O Y F F Y O O Y F F Y O O Y F F Y O O Y F F Y O O Y F F Y O O Y F F Y O O Y F F Y O O Y F P P P P P P P P P P P P P P P P P P P P P P P P", "positions_A": "-11.35 2.21 34.82; -13.25 3.30 33.76; -9.46 1.11 33.20; -9.46 3.30 31.51; -9.46 1.11 30.95; -11.35 2.21 29.91; -9.46 1.11 28.54; -11.35 2.21 27.50; -11.35 0.02 26.94; -11.35 2.21 25.23; -13.25 3.30 24.67; -9.46 1.11 23.62; -9.46 3.30 22.27; -9.46 1.11 21.22; -11.35 2.21 20.66; -9.46 1.11 18.95; -11.35 2.21 18.39; -11.35 0.02 17.35; -11.36 2.21 15.99; 0.00 0.02 14.94; -9.46 1.11 14.38; -9.46 3.30 12.69; -9.47 1.12 12.13; -11.36 2.21 11.08; -7.57 2.21 34.82; -9.46 3.30 33.76; -5.68 1.11 33.20; -5.68 3.30 31.51; -5.68 1.11 30.95; -7.57 2.21 29.91; -5.68 1.11 28.54; -7.57 2.21 27.50; -7.57 0.02 26.94; -7.57 2.21 25.23; -9.46 3.30 24.67; -5.68 1.11 23.63; -5.68 3.30 22.27; -5.68 1.11 21.22; -7.57 2.21 20.66; -5.68 1.11 18.95; -7.57 2.21 18.39; -7.57 0.02 17.35; -7.57 2.21 15.99; -9.46 3.30 14.94; -5.68 1.11 14.38; -5.67 3.29 12.69; -5.68 1.11 12.13; -7.57 2.21 11.07; -9.46 -1.07 34.82; -11.35 0.02 33.76; -7.57 4.39 33.20; -7.57 0.02 31.51; -7.57 4.39 30.95; -9.46 -1.07 29.91; -7.57 4.39 28.54; -9.46 -1.07 27.50; -9.46 3.30 26.94; -9.46 -1.07 25.23; -11.35 0.02 24.67; -7.57 4.39 23.62; -7.57 0.02 22.27; -7.57 4.39 21.22; -9.46 -1.07 20.66; -7.57 4.39 18.95; -9.46 -1.07 18.39; -9.46 3.30 17.35; -9.46 -1.07 15.99; -11.36 0.02 14.94; -7.57 4.39 14.38; -7.57 0.03 12.69; -7.56 4.39 12.13; -9.45 -1.07 11.10; -3.78 2.21 34.82; -5.68 3.30 33.76; -1.89 1.11 33.20; -1.89 3.30 31.51; -1.89 1.11 30.95; -3.78 2.21 29.91; -1.89 1.11 28.54; -3.78 2.21 27.50; -3.78 0.02 26.94; -3.78 2.21 25.23; -5.68 3.30 24.67; -1.89 1.11 23.63; -1.89 3.30 22.27; -1.89 1.11 21.22; -3.78 2.21 20.66; -1.89 1.11 18.95; -3.78 2.21 18.39; -3.78 0.02 17.35; -3.78 2.21 15.98; -5.68 3.30 14.94; -1.89 1.11 14.38; -1.89 3.30 12.69; -1.89 1.11 12.12; -3.77 2.21 11.07; -5.68 -1.07 34.82; -7.57 0.02 33.76; -3.78 4.39 33.20; -3.78 0.02 31.51; -3.78 4.39 30.95; -5.68 -1.07 29.91; -3.78 4.39 28.54; -5.68 -1.07 27.50; -5.68 3.30 26.94; -5.68 -1.07 25.23; -7.57 0.02 24.67; -3.78 4.39 23.62; -3.78 0.02 22.27; -3.78 4.39 21.22; -5.68 -1.07 20.66; -3.78 4.39 18.95; -5.68 -1.07 18.39; -5.68 3.30 17.35; -5.68 -1.07 15.99; -7.57 0.02 14.94; -3.78 4.39 14.38; -3.78 0.03 12.69; -3.78 4.40 12.14; -5.68 -1.07 11.11; -13.25 -1.07 34.82; -1.89 3.30 33.76; -11.35 -2.17 33.20; -11.35 0.02 31.51; -11.35 -2.17 30.95; -13.25 -1.07 29.91; -11.35 -2.17 28.54; -13.25 -1.07 27.50; -13.25 3.30 26.94; 0.00 2.21 25.23; -1.89 3.30 24.67; -11.35 -2.16 23.62; -11.35 0.02 22.27; -11.35 -2.16 21.22; -13.25 -1.07 20.66; -11.35 -2.16 18.95; -13.25 -1.07 18.39; -13.25 -3.26 17.35; 0.00 2.21 15.98; -1.89 3.30 14.94; -11.35 -2.16 14.37; -11.36 0.02 12.69; -11.35 -2.17 12.12; -13.23 -1.07 11.08; -1.89 5.49 34.82; -3.78 0.02 33.76; -13.25 1.11 33.20; -13.25 -3.26 31.51; 0.00 4.39 30.95; -1.89 5.49 29.91; 0.00 4.39 28.54; -1.89 5.49 27.50; -1.89 3.30 26.94; -1.89 5.49 25.23; -3.78 0.02 24.67; -13.25 1.11 23.62; 0.00 6.58 22.27; -13.25 1.11 21.22; -1.89 5.49 20.66; 0.00 4.39 18.95; -1.89 5.49 18.39; -1.89 3.30 17.35; -1.89 5.49 15.99; -3.78 0.02 14.94; 0.00 4.39 14.38; 0.00 0.02 12.69; 0.00 4.40 12.13; -1.90 5.49 11.09; -0.71 2.28 6.00; -2.18 3.92 6.07; 0.00 2.29 8.12; -11.75 0.62 8.18; -9.56 -1.00 6.00; -11.02 0.65 6.06; -8.82 -0.99 8.11; -7.34 0.63 8.18; -5.14 -0.99 6.05; -6.60 0.65 6.06; -4.38 -1.00 8.16; -2.93 0.66 8.20; -0.71 5.56 6.10; -2.18 0.64 6.09; -13.21 2.27 8.21; -11.77 -2.61 8.21; -9.55 2.29 6.08; -11.03 -2.64 6.09; -8.81 2.28 8.20; -7.36 3.93 8.20; -5.13 2.28 6.04; -6.60 3.92 6.09; -4.42 2.28 8.16; -2.93 3.91 8.19"}, "run_times": ["structure search with the learned potential PET-MAD and D3 (216 atoms): 536 s on 16 vCPUs (AMD EPYC).", "r²SCAN+rVV10 relaxation of the stack in our DFT code (192 atoms): 241 s on 32 vCPUs (AMD EPYC).", "r²SCAN+rVV10 gating of the stack with frozen ions in our DFT code (192 atoms): 761 s on 16 vCPUs (AMD EPYC).", "r²SCAN+rVV10 gating of the stack with relaxed ions in our DFT code (192 atoms): 2,195 s on 32 vCPUs (AMD EPYC).", "r²SCAN+rVV10 dielectric response of the bulk crystal in our DFT code (6 atoms): 47 s on 16 vCPUs (AMD EPYC)."]}